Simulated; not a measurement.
{"formula": "Zr8Co3Pd", "space_group": "C222", "property": "altermagnetism and spin splitting", "method": {"name": "r²SCAN", "program": "dft", "known_error": "Its classing of a given order agreed with a second analysis for all 137 antiferromagnets in our tests, so it is as sure as the calculated order and structure."}, "notes": ["The remaining notes are on the crystal's structure and ground state.", "r²SCAN puts the magnetic metals Cr, Fe and Co too low in energy beside many of their compounds, so one that has been made can seem unstable, most of all where that element is among its competing phases.", "r²SCAN can give a metal moments that are too large, or that the real one lacks, and can choose the wrong order."], "caution": "The crystal's structure or ground state is in some doubt; see the notes after the results.", "structure": {"cell": {"a": 5.519, "b": 9.029, "c": 9.131}, "sites": [["Zr", "4k", 0.25, 0.25, 0.5858], ["Zr", "4k", 0.25, 0.25, 0.9208], ["Zr", "8l", 0.2451, 0.4206, 0.2399], ["Co", "2a", 0, 0, 0], ["Co", "2b", 0, 0.5, 0], ["Co", "2c", 0.5, 0, 0.5], ["Pd", "2d", 0, 0, 0.5]], "relaxed_in": "r²SCAN", "starting_structure": "a calculated one, made by putting other elements into a structure from the Materials Project or the Crystallography Open Database and relaxing it with the learned potential PET-OMat"}, "values": {"is_altermagnet": false, "largest_spin_moment_within_a_sphere_μB": 1.09}, "ground_state": {"method": "r²SCAN", "program": "dft", "energy_above_hull_meV_per_atom": 53, "magnetic_order": "antiferromagnetic", "kind_of_order_is_decided_in_this_method": false}, "notes_on_the_results": {"notes": ["In the calculated order, spins are opposed in all of the Co1–Co2 pairs at 2.76 Å. An element's sites are numbered as they come in the structure. The real crystal's pattern can be another.", "It isn't an altermagnet, since a translation takes one spin's atoms to the other's, which makes the two spins' bands the same at every k-point. None of the orders that were searched is one.", "The remaining notes are on the crystal's structure and ground state.", "The magnetic order is undecided, since the lowest states are too close to rank with confidence."]}}